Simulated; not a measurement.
{"formula": "MnFeP", "space_group": "Pnma", "property": "plasma frequency and Fermi velocity", "method": {"name": "r²SCAN", "program": "The DFT code and BoltzTraP2 26.3.1", "known_error": "In our tests on 28 metals, its plasma frequencies missed the measured ones by 13% in the median and were mostly too high, most of all in the magnets Fe and FeSn, at 1.7 and 2.6 times the measured."}, "notes": ["BoltzTraP2 interpolated the bands from 1664 irreducible k-points. The sums over the Fermi surface are at 300 K, without spin–orbit coupling. The plasma frequency is Drude's, unscreened. All electrons are taken to have one mean free path λ, which isn't calculated. Correlations that make electrons heavier are left out.", "These are the figures of the magnetic order that is given, and can change much with that order.", "The remaining notes are on the crystal's structure and ground state.", "A real form can lie above another if it is made at high pressure or temperature. DFT can also misrank two forms, as r²SCAN puts rutile above anatase, and hcp Co above bcc.", "r²SCAN puts the magnetic metals Cr, Fe and Co too low in energy beside many of their compounds, so one that has been made can seem unstable, most of all where that element is among its competing phases.", "r²SCAN can give a metal moments that are too large, or that the real one lacks, and can choose the wrong order.", "r²SCAN's large moments on Mn made several metals' volumes over 5% too large in our tests."], "caution": "Some of these results are doubtful; see the notes after them.", "structure": {"cell": {"a": 5.876, "b": 3.57, "c": 6.624}, "sites": [["Mn", "4c", 0.0188, 0.25, 0.1768], ["Fe", "4c", 0.1553, 0.25, 0.5626], ["P", "4c", 0.2819, 0.25, 0.8754]], "relaxed_in": "r²SCAN", "starting_structure": "a calculated one from the Materials Project"}, "values": {"plasma_frequency_eV": 1.48, "rms_fermi_velocity_1e5_m_per_s": 2.41, "resistivity_times_mean_free_path_1e-16_ohm_m2": 62.9, "lowest_plasma_frequency_eV": 1.31, "highest_plasma_frequency_eV": 1.75, "resistivity_times_mean_free_path_along_best_axis_1e-16_ohm_m2": 52.3, "resistivity_times_mean_free_path_along_worst_axis_1e-16_ohm_m2": 71.6, "spin_polarisation_of_current_percent": 55}, "ground_state": {"method": "r²SCAN", "program": "dft", "energy_above_hull_meV_per_atom": 36, "magnetic_order": "ferromagnetic"}, "notes_on_the_results": {"notes": ["The plasma frequency is 1.75 eV along c, 1.32 along a and 1.31 along b, with a root mean square of 1.48.", "The resistivity times λ is 52.3 × 10⁻¹⁶ Ω m² along c, 68.5 along a and 71.6 along b, with a harmonic mean of 62.9.", "The mean plasma frequency is 1.30 eV for the majority spin and 0.70 eV for the minority spin, which add in squares. In these sums the two spins have 0.09 and 0.08 states per eV and atom, with root-mean-square velocities of 2.87 and 1.69 × 10⁵ m/s. With one relaxation time, the current's spin polarisation is 55%, in favour of the majority spin.", "These figures aren't quite converged: between the two densest k-meshes that were used, the lowest, the middle and the highest plasma frequency differ by 0.05, 0.03 and 0.06 eV, and their root mean square by 3%.", "In this method it has few carriers, whose number rests on a slight overlap of the bands, so these figures are only rough.", "The remaining notes are on the crystal's structure and ground state.", "The crystal lies 36 meV per atom above another structure of this formula, one built by analogy with a form of MnNiP, in space group P-62m."]}, "run_times": {"this_property": ["r²SCAN single point with band energies, 11 runs (12 atoms, 672 k-points, spin-polarised): from 42 s (bands at 252 k-points) to 1.7 min (bands at 315 k-points) on 16 vCPUs, summing to 12 min.", "BoltzTraP2, band interpolation and Boltzmann transport, 4 runs (12 atoms, 14 bands): from 5 s (105 irreducible k-points) to 18 s (1,664 irreducible k-points) on 4 vCPUs (Intel Xeon), summing to 35 s.", "Together these used 3.2 vCPU-hours."]}}